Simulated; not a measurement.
{"step": "IrCp(CO)2* → IrCp(CO)* + CO*", "covered_by": "NH*, 14 in the cell, or 7.7 a nm²", "abbreviations": {"Cp": "cyclopentadienyl, C5H5"}, "face": "Ir(211)", "about": "Part of a network of reactions for the thermal atomic layer deposition of Ir on itself. The slab was cut from the crystal at rev-vdW-DF2's lattice (a = 3.859 Å), and is 8.5 Å thick, with its lowest 50% of atoms held. It has (111) terraces three atoms wide, between (100) steps. In rev-vdW-DF2's tests of this slab with Cl, CO and an adatom, a finer k-mesh than the energies' moved an energy of adsorption by up to 0.008 eV (0.4%), a wider cell (where the site was the same) by 0.009 eV (0.5%), and more held layers by 0.02 eV (1.2%), where the percentages are of those energies' mean size.", "method": "Plane-wave PAW DFT in our DFT code. rev-vdW-DF2 made the structures and vibrations, from starts that learned potentials proposed, and r²SCAN+rVV10, optB88-vdW and RPBE are single points on those structures. optB88-vdW is close kin to rev-vdW-DF2, so their agreement shows little. RPBE has no dispersion, so it binds large fragments too weakly, to the slab and to each other. A star marks what is adsorbed. Energies are electronic, with no zero-point energy unless they say so. PET-MAD ran with D3 dispersion. The slab is Ir120, with its lowest 60 atoms held, in a cell of 1.82 nm² by 25 Å, with a dipole correction. Its k-mesh is 2×2 shifted for structures and 2×2 shifted for energies, which are extrapolated from a Gaussian smearing of 0.2 eV. Each energy had a search for lower electronic states. rev-vdW-DF2's also tested for a magnet, and the other methods have spin only where it found one. In a bond or a structure the slab's atoms are marked (s) and the layer's (l), and z is from the slab's highest atom under the layer alone. Atoms count as bonded within 1.22 times the sum of their covalent radii plus 0.1 Å, and hollows of different stacking aren't told apart. Wavenumbers are with the slab held still, so by the reduced mass the stretch of a bond to one of its atoms is too low, by up to about half where that atom is much the lighter. The layer is held still too, so the stretch of a heavy atom's bond to one of its light atoms can be several times too low. The layer's copies are spectators, and whatever the equation names is added to them. Every structure has that same count, which stay whole on the slab but are arranged anew, and its energy is taken against the layer alone, as its own search arranged it, which needn't be the lowest way. What is added can squeeze the spectators into the rest of a small cell, which can cost more than on a wide face at this coverage. Only a metal atom that is added, bare or in a complex, may bond to spectators, and not if one of its ligands is their like. Any other bond to one counts as another species, and so as another step. Whether such a layer would form, or last at a process's temperature, isn't tested here. Each reactant and product is at its lowest found, in a cell of its own with the whole layer. But IrCp(CO)2* was sought by landing the free molecule, so a lower form may lie behind a barrier. A path may pass through such a form, and the values still count from the given one.", "the_layer_alone_in_rev-vdW-DF2": {"copies_by_their_bonds": {"N to 2 Ir": 7, "N to 3 Ir": 7}}, "search": "The learned potential PET-MAD began 18 scans and 40 guesses with the bonds half made, tried tops in 80 further arrangements of the spectators, and refined the lowest. DFT tried 3 of its lowest paths, and a lower one may exist. Moves between sites, of the spectators too, are taken to be faster than the step.", "known_errors": ["Against 15 barriers of small molecules on Ru, Rh, Ir and NiAl, derived from measurements (three are those of functionals that match molecular beams, one of them RPBE), the mean absolute error was 0.41 eV (46% of the mean size) in rev-vdW-DF2, 0.50 (55%) in r²SCAN+rVV10, 0.35 (39%) in optB88-vdW and 0.16 (18%) in RPBE. On average rev-vdW-DF2 put the 7 from the gas 0.56 eV (77%) too low, the 5 splittings on the surface 0.29 eV (31%) too low and the 3 recombinations 0.28 eV (22%) too high. In rev-vdW-DF2, 29 differences between them of over 0.2 eV (0.87 on average) were 58% off, and 86% had the right sign. So rev-vdW-DF2 missed our pass mark (0.2 eV and 25%, with differences under 50% off and 85% right in sign). RPBE met it. Trends between faces are barely tested. No measured case had a halogen, a precursor or a large ligand, or was on Mo or a silicide.", "In all 26 whole reactions that were checked against tabulated enthalpies (of metal halides, carbonyls and RuO₄), all four methods put the way from the gaseous precursor to the film too far uphill, by a mean 1.6 to 1.9 eV a molecule (47% to 57% of the mean size). Their spread doesn't show this error, and how it's shared among the steps is unknown.", "That check is of clean faces. Among spectators only two values were checked, water's binding among O on Ru and CO's barrier to burning among O on Rh (with 0.44 of a layer, against the measured 0.5), and the mean absolute error was 0.18 eV (20% of the mean size) in rev-vdW-DF2, 0.33 (37%) in r²SCAN+rVV10, 0.18 (21%) in optB88-vdW and 0.27 (30%) in RPBE. These are too few for a pass.", "A lower arrangement may exist. A fragment that is no step's reactant has seldom had such a start.", "Of 161 random states and tops on covered faces, a search twice as long from another seed found one lower by over 0.1 eV for 29 (18%), by 1.12 eV at most, and only a higher one for 25. It found one for 1 of the 2 that had none.", "In 14 random cases with no spin in the narrower cells, VASP's r²SCAN+rVV10 gave the saddles' heights over their two ends within 0.008 eV of this program's on average (1.0% of their mean size), and 0.04 eV at worst."], "outcome": "The top is a saddle that was converged on DFT's forces, with a negative curvature along its mode. DFT relaxations from its two sides gave the structures before and after it. Those could stop at 0.05 eV/Å, so either may be a shelf and no true minimum.", "top_above_the_reactants_eV": {"covered": {"rev-vdW-DF2": 0.34, "r²SCAN+rVV10": 0.27, "optB88-vdW": 0.43, "RPBE": 0.74, "range": "0.47 eV, 106% of their mean size (0.16 eV without RPBE)"}, "clean": {"rev-vdW-DF2": 0.07, "r²SCAN+rVV10": 0.06, "optB88-vdW": 0.05, "RPBE": 0.02}}, "top_above_the_free_molecule_eV": {"covered": {"rev-vdW-DF2": -2.46, "r²SCAN+rVV10": -3.14, "optB88-vdW": -2.31, "RPBE": 0.56, "range": "3.70 eV, 175% of their mean size (0.83 eV without RPBE)", "signs": "differ, but only by RPBE's"}, "clean": {"rev-vdW-DF2": -4.83, "r²SCAN+rVV10": -5.45, "optB88-vdW": -4.67, "RPBE": -2.61}}, "rise_of_the_top_from_the_clean_face_eV": {"rev-vdW-DF2": 2.37, "r²SCAN+rVV10": 2.31, "optB88-vdW": 2.35, "RPBE": 3.17, "range": "0.86 eV, 34% of their mean size (0.06 eV without RPBE)", "signs": "agree"}, "entrance": "PET-MAD pressed the molecule through the layer onto the slab and lifted it off in several ways, and DFT relaxed only the highest point of the lowest one or two, with the height of its centre held and springs that keep its bonds from stretching far, which can raise it. A point whose layer then moved by over 0.8 Å is passed over, so the easiest way in may be lower. It lay 2.7 Å from the slab, and at -0.09 eV against the free molecule in rev-vdW-DF2. So no clear barrier over the gas was seen, but the potential may hide one further in. In rev-vdW-DF2 it takes 0.8 eV/Å to hold it there, so it's on a steep slope, and the top lies elsewhere. The layer moved by up to 0.6 Å in that relaxation, so a point further in may lie higher.", "rates": {"about": "By transition-state theory, at kT/h over the highest in free energy of the top and the two sides, with no tunnelling, diffusion or count of equivalent paths. Where two fragments meet, a constant is per site, and is to be multiplied by both coverages. The adsorbate's atoms vibrate harmonically on a rigid slab, with imaginary modes and those under 50 cm⁻¹ raised to that, which understates the entropy of what is loosely bound. They leave out the layer's own vibrations and the entropy of its arrangements. The products apart have no energy here, so no rise to them is counted.", "°C": [200, 300, 400], "forward": {"rev-vdW-DF2_zero_point_change_to_the_top_eV": -0.04, "rev-vdW-DF2_prefactor_over_the_top_at_300_°C_per_s": "7.1e+12", "log10_rate_constant_per_s": {"rev-vdW-DF2": [9.6, 10.2, 10.6], "r²SCAN+rVV10": [10.4, 10.8, 11.2], "optB88-vdW": [8.7, 9.4, 10.0], "RPBE": [5.4, 6.7, 7.7], "range": [5.0, 4.1, 3.5], "range_without_RPBE": [1.7, 1.4, 1.2]}}, "from_the_gas": {"about": "Of an ideal gas that is trapped at every collision, and then either leaves or takes this step, on 15 sites a nm². It assumes a free way to where the path begins, which may be a ready hole in the layer, so the real chance may be orders of magnitude lower.", "collisions_per_site_and_s_at_10_Pa": [4600.0, 4100.0, 3800.0], "log10_chance_per_collision_if_the_way_in_is_free": {"rev-vdW-DF2": [0.0, 0.0, 0.0], "r²SCAN+rVV10": [0.0, 0.0, 0.0], "optB88-vdW": [0.0, 0.0, 0.0], "RPBE": [-12.4, -11.3, -10.5], "range": [12.4, 11.3, 10.5], "range_without_RPBE": [0.0, 0.0, 0.0]}}}, "in_rev-vdW-DF2": {"apart": {"IrCp(CO)2*": "Ir to 5 Ir; C to 1 Ir (×3)"}, "along_the_path": {"before": {"eV_against_the_top_on_the_structures_mesh": -0.14, "parting_Ir1–C12_Å": 2.04, "bonded": "Ir to 5 Ir; C to 1 Ir (×3)"}, "top": {"eV_against_the_top_on_the_structures_mesh": 0.0, "parting_Ir1–C12_Å": 2.45, "bonded": "Ir to 5 Ir; C to 1 Ir (×3)"}, "after": {"eV_against_the_top_on_the_structures_mesh": -0.65, "parting_Ir1–C12_Å": 3.52, "bonded": "Ir to 5 Ir; C to 1 Ir (×2); C to 2 Ir"}}, "at_the_top": {"bonds_to_the_slab_Å": {"Ir1–Ir(s)": [2.65, 2.77, 2.79, 2.81, 2.81], "C4–Ir(s)": [2.15], "C6–Ir(s)": [2.13], "C12–Ir(s)": [1.88]}, "own_bonds_Å": {"Ir1–C2": 2.15, "C2–C4": 1.51, "C4–C6": 1.51, "C6–C8": 1.48, "C2–C10": 1.48, "C8–C10": 1.36, "Ir1–C12": 2.45, "C12–O13": 1.18, "Ir1–C14": 1.83, "C14–O15": 1.17}, "bader_charge_e": -0.52, "bader_charges_e": {"Ir1": 0.3, "C2": -0.07, "C4": -0.08, "C6": -0.08, "C8": -0.03, "C10": -0.04, "C12": 0.85, "O13": -1.13, "C14": 0.89, "O15": -1.15}, "work_function_eV": {"the_layer_alone": 3.64, "with_it": 3.87}, "wavenumbers_cm-1": "189i 55 65 90 94 99 119 121 135 195 229 278 346 414 444 457 492 508 547 618 637 716 749 786 866 902 909 966 989 1004 1024 1040 1082 1196 1224 1253 1329 1505 1830 1898 2903 2938 2956 3078 3110", "to_the_nearest_spectators_Å": ["O15–H(l) 2.26", "H9–H(l) 2.31", "H9–H(l) 2.49"], "structure_Å": "Ir1 0.00 0.00 0.79; C2 -0.14 -1.51 2.31; H3 -0.23 -0.97 3.26; C4 -1.32 -2.37 1.96; H5 -2.20 -2.26 2.62; C6 -0.82 -3.79 1.82; H7 -1.27 -4.51 2.52; C8 0.65 -3.68 1.93; H9 1.32 -4.53 1.80; C10 1.03 -2.41 2.22; H11 2.06 -2.07 2.36; C12 -1.67 1.59 1.62; O13 -1.48 2.20 2.61; C14 1.09 0.88 1.96; O15 1.72 1.37 2.82; Ir(s) -0.44 1.30 -1.65; Ir(s) 0.08 -1.35 -1.63; Ir(s) 1.97 0.38 -0.94; Ir(s) -2.52 1.00 0.05; Ir(s) -1.96 -1.84 -0.02; Ir(s) -1.52 -4.44 -0.09; H(l) 2.37 3.30 1.83; H(l) 1.70 -6.63 0.94; H(l) 3.81 -4.72 1.87"}}, "doubts": ["Some of these results are doubtful; see the notes after them."], "notes_on_the_results": {"doubts": ["IrCp(CO)2* on the clean face has a ring that lies on the slab, and holds its Ir by only one carbon, so it's well on the way to splitting.", "IrCp(CO)2* on the clean face has a pose 0.35 eV lower in rev-vdW-DF2 that counts as broken, though its Ir–C distance is only 2.79 Å, so its energy depends on where a bond is taken to end.", "In rev-vdW-DF2 3 of 5 starts of IrCp(CO)2* on the clean face didn't stay as they were. The lowest of those became Ir(CO)2* + (Cp)*, 0.52 eV below the given state, which may be short-lived.", "On PET-MAD 21 of 112 starts of IrCp(CO)2* on the clean face broke up, so it may split as it lands. Its state is only the lowest that stayed whole."]}, "run_times": ["a search for a fragment's layers with the learned potential PET-MAD (200 atoms): 4,865 s on 16 vCPUs (AMD EPYC).", "anneals by molecular dynamics, and relaxations with a learned potential, and not DFT (148 atoms): 34 s on one shared H100.", "relaxations with a learned potential, and not DFT (148 atoms): 1 s on one shared H100.", "rev-vdW-DF2 relaxation of a slab in our DFT code, 4 runs (148 atoms): 391 to 1,111 s each on 16 vCPUs (AMD EPYC, Intel Xeon).", "rev-vdW-DF2 single point on a slab in our DFT code, with a search for lower electronic states, 3 runs (148 to 163 atoms): 69 to 564 s each on 16 vCPUs (AMD EPYC, Intel Xeon).", "a search for a fragment's poses with the learned potential PET-MAD (135 atoms): 1,987 s on 16 vCPUs (AMD EPYC).", "a search for a step's saddles with the learned potential PET-MAD, 2 runs (135 to 163 atoms): 1,648 to 3,501 s each on 16 vCPUs (AMD EPYC, Intel Xeon).", "a search for a fragment's poses among spectators with the learned potential PET-MAD (163 atoms): 2,000 s on 16 vCPUs (AMD EPYC).", "rev-vdW-DF2 search for a saddle and its ends in our DFT code, with the learned potential PET-MAD choosing the steps (163 atoms): 2,475 s on 16 vCPUs (AMD EPYC).", "r²SCAN+rVV10 single point on a slab in our DFT code, with a search for lower electronic states, 2 runs (148 to 163 atoms): 381 to 441 s each on 16 vCPUs (Intel Xeon).", "optB88-vdW single point on a slab in our DFT code, with a search for lower electronic states, 2 runs (148 to 163 atoms): 107 to 261 s each on 16 vCPUs (AMD EPYC, Intel Xeon).", "RPBE single point on a slab in our DFT code, with a search for lower electronic states, 2 runs (148 to 163 atoms): 83 to 108 s each on 16 vCPUs (AMD EPYC, Intel Xeon).", "rev-vdW-DF2 force constants of an adsorbate by finite differences in our DFT code, 3 runs (163 atoms): 1,374 to 1,912 s each on 16 vCPUs (AMD EPYC, Intel Xeon)."]}